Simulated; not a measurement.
{"formula": "CdIn2Se4", "space_group": "P-42m", "property": "relaxed structure and formation energy", "method": {"name": "r²SCAN+rVV10", "program": "dft", "known_error": "On compounds with a large volume per atom in our tests, it missed measured formation enthalpies by 0.06 eV per atom and volumes by 1.7% on average. Its competing phases and elements may have used any of our builds. Put on one zero, their energies agreed within 0.13 meV per atom in nine of ten, but about one magnetic run in fifty ended in another state."}, "notes": ["A learned potential took the relaxation's first steps, and DFT finished it. No distortion of lower symmetry was looked for, except any that an order of spins or orbitals brings, so the crystal may be unstable against one.", "The hull is built from a list of measured and predicted phases of these elements, in the same method. Most of those were relaxed by a learned potential and then loosely by DFT, which in a few left the potential's cell as it was.", "The formation energy is relative to hcp Cd, fcc In and trigonal Se.", "The gap in r²SCAN+rVV10 is typically 20 to 30% too narrow, by our tests."], "structure": {"cell": {"a": 5.797, "c": 5.953}, "sites": [["Cd", "1a", 0, 0, 0], ["In", "2f", 0.5, 0, 0.5], ["Se", "4n", 0.2747, 0.2747, 0.2323]], "relaxed_in": "r²SCAN+rVV10", "before_relaxation": {"source": "a calculated one from the Materials Project", "space_group": "P-42m", "cell": {"a": 5.843, "c": 6.027}, "sites": [["Cd", "1a", 0, 0, 0], ["In", "2f", 0.5, 0, 0.5], ["Se", "4n", 0.2721, 0.2721, 0.2364]]}}, "values": {"formation_energy_eV_per_atom": -0.71, "energy_above_hull_meV_per_atom": 0, "cohesive_energy_eV_per_atom": 3.2, "band_gap_eV": 1.35, "gap_is_direct": true, "least_direct_gap_eV": 1.35, "density_g_per_cm3": 5.46, "volume_Å3_per_atom": 28.58, "magnetic_order": "none", "dimensions_of_bonding": 3, "is_polar": false, "nearest_neighbours_Å": {"In–Se": 2.6, "Cd–Se": 2.64}, "neighbours": {"Cd": "4 Se at 2.64 Å [CdSe₄ tetrahedron, angles 106 to 117°]", "In": "4 Se at 2.60 Å [InSe₄ tetrahedron, angles 105 to 120°]", "Se": "2 In at 2.60 Å and 1 Cd at 2.64 Å"}, "lowest_mixture_of_other_formulas": [{"formula": "In2Se3", "space_group": "I4_1/amd", "share_of_atoms": 0.714, "formation_energy_eV_per_atom": -0.674, "structure_is_by_analogy": true}, {"formula": "CdSe", "space_group": "P6_3mc", "share_of_atoms": 0.286, "formation_energy_eV_per_atom": -0.726, "structure_is_from": "the Materials Project"}], "energy_above_that_mixture_meV_per_atom": -21}, "measured": ["The measured band gap is 1.55 eV, an indirect gap, at an unstated temperature, by photocurrent spectroscopy, taken here to be of the form with space group P-42m (from a paper on the web site osti.gov).", "The measured least direct gap is 1.72 eV, at an unstated temperature, by photocurrent spectroscopy (from a paper on the web site osti.gov).", "A measured gap includes the effects of vibrations and of spin–orbit coupling, which usually narrow it, and an optical one is lower again by the exciton's binding. Where the gap is indirect, a value that isn't said to be direct or indirect may be the lowest direct gap.", "Measured: band gap 1.61 eV (α, 83 K, indirect, photoconductivity).", "Measured: density 5.54 g/cm³ (tetragonal pseudocubic).", "Measured: density 5.54 g/cm³ (direct experimental density, not x-ray).", "Measured: smallest direct gap 1.73 eV (α, absorption edge).", "Measured: smallest direct gap 1.65 eV (α, thermoreflectance).", "Measured: smallest direct gap 1.72 eV (pseudocubic, 300 K, optical)."], "notes_on_the_results": {"notes": ["Through its 4 Se, Cd shares corners with 8 In. Through its 4 Se, In shares corners with 4 Cd and 4 In (In–Se–In 104°).", "Another structure of this formula, one from the Materials Project in space group I-4, lies 4 meV per atom below the crystal, which counts as a tie, and has nearly the same volume.", "The relaxed crystal is itself among the listed phases, one from the Materials Project, and the Materials Project or the COD lists a sample in its space group.", "No moments survive from a start with parallel spins.", "The band gap is direct, at Γ. The valence bands are as high at a point near k = (0.15, 0.15, 0), to within 0.01 eV. Here k is in the reciprocal axes of the conventional cell."]}, "run_times": {"relaxation_and_ground_state": ["The learned potential PET-MAD, first guess at the structure, which DFT may not use (7 atoms): 13 s on 4 vCPUs (AMD EPYC).", "r²SCAN+rVV10 single point, 2 runs (7 atoms): 11 s (200 k-points) and 14 s (48 k-points, spin-polarised) on 4 vCPUs (AMD EPYC).", "r²SCAN+rVV10 relaxation (7 atoms, 48 k-points, 5 steps): 13 s on 4 vCPUs (AMD EPYC).", "r²SCAN+rVV10 single point with band energies, 4 runs (7 atoms, 48 k-points): from 9 s (bands at 10 k-points) to 15 s (bands at 54 k-points) on 4 vCPUs (AMD EPYC), summing to 44 s.", "Together these used 6.3 vCPU-minutes."]}}